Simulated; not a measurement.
{"formula": "Ta3Rh5", "space_group": "Cmmm", "property": "electric field gradients and quadrupole couplings", "method": {"name": "r²SCAN", "program": "dft", "known_error": "In our tests on 74 crystals, 83 quadrupole couplings of various elements lay typically 10% from the measured ones, and within 25% four times in five, though small ones can be far off."}, "notes": ["The gradients are for atoms at rest. Vzz is the tensor's principal value of largest size. A coupling is the size of eQVzz/h, for the isotope's tabulated quadrupole moment Q (Stone, IAEA, INDC(NDS)-0833, 2021). A site's number counts its element's sites in the structure's order.", "Spin–orbit coupling is left out, which can move the gradients at and beside Ta. In our tests it moved some heavy elements' by next to nothing, and Bi's in Bi₂Se₃ by over half."], "caution": "Some of these results are doubtful; see the notes after them.", "values": {"sites": {"Ta1": {"Vzz_1e21_V_per_m2": 6.27, "asymmetry": 0.61, "Vzz_axis": "along b", "isotope": "181Ta", "quadrupole_coupling_size_MHz": 481, "highest_NQR_line_MHz": 99.0}, "Ta2": {"Vzz_1e21_V_per_m2": -1.63, "asymmetry": 0.72, "Vzz_axis": "along c", "isotope": "181Ta", "quadrupole_coupling_size_MHz": 125, "highest_NQR_line_MHz": 25.3}, "Rh1": {"Vzz_1e21_V_per_m2": 4.57, "asymmetry": 0.23}, "Rh2": {"Vzz_1e21_V_per_m2": 3.25, "asymmetry": 0.83}, "Rh3": {"Vzz_1e21_V_per_m2": -1.71, "asymmetry": 0.61}}}, "structure": {"cell": {"a": 7.558, "b": 8.124, "c": 3.96}, "sites": [["Ta", "2a", 0, 0, 0], ["Ta", "4j", 0, 0.2833, 0.5], ["Rh", "2b", 0.5, 0, 0], ["Rh", "4e", 0.25, 0.25, 0], ["Rh", "4h", 0.2305, 0, 0.5]], "relaxed_in": "r²SCAN", "starting_structure": "a calculated one from the Alexandria database"}, "ground_state": {"method": "r²SCAN", "program": "dft", "energy_above_hull_meV_per_atom": 39, "magnetic_order": "none"}, "notes_on_the_results": {"notes": ["At Ta2, a coarser mesh of k-points changes the gradient by 6%.", "By Löwdin's projections, Ta1's d orbitals hold 3.88 electrons, and dxy + dx²−y² − (dxz + dyz)/2 − dz² is −0.11, with z along the axis of Vzz; Ta2's d orbitals hold 3.83 electrons, and dxy + dx²−y² − (dxz + dyz)/2 − dz² is 0.00, with z along the axis of Vzz. These counts move charge from anions to cations, so they compare only between sites with like neighbours, and to about 0.03 electron. A positive imbalance makes Vzz more positive, but uneven p orbitals, which aren't counted, often outweigh it.", "At Rh1, Rh2 and Rh3, a coarser mesh of k-points may change the gradient by up to a quarter, or by 0.04 × 10²¹ V/m² where it is small.", "Where the asymmetry is near 1, Vzz's sign and axis say little.", "The remaining notes are on the crystal's structure and ground state.", "Learned potentials relaxed some other structures of this formula and put them higher, and DFT didn't calculate them, so one may still be lower."]}, "run_times": {"this_property": ["r²SCAN single point with electric field gradients, 2 runs (8 atoms): 17 s (1,584 k-points) and 25 s (3,388 k-points) on 16 vCPUs (AMD EPYC).", "r²SCAN single point (8 atoms, 792 k-points): 34 s on 4 vCPUs (AMD EPYC).", "Together these used 13 vCPU-minutes."]}}